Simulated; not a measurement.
{"reaction": "Ru(EtCp)Et(CO)2 + H2 → Ru(EtCp)H(CO)2 + C2H6", "what": "Exchange of Et in dicarbonyl(ethyl)(ethylcyclopentadienyl)ruthenium with H2, in the gas", "ligands": {"EtCp": "ethylcyclopentadienyl", "Et": "ethyl", "CO": "carbonyl"}, "about": "Each species is calculated as one uncharged molecule in vacuum, in its lowest form found, whatever its form in a real solid, liquid or vapour. Molecules are chosen to fill series, and some have never been made.", "series": ["Exchange of Et in Ru(EtCp)Et(CO)2 with a co-reactant, in the gas"], "method": {"program": "The DFT code, in Gaussian basis sets, with all electrons and scalar relativity (X2C).", "structures": "Shapes, conformers and spins were searched with the learned potential OrbMol-v2. The lowest few of each spin were then relaxed in PBE0-D3(BJ), which also gave the harmonic vibrations. That used x2c-TZVPPall on C and H, and the energies' basis on other atoms.", "energies": "Single points on those structures, each with a search for lower electronic states, in x2c-TZVPPall (quadruple zeta from K on) with added diffuse functions, and with no counterpoise correction. Open shells are unrestricted, and so is a singlet where that lowers it. Each species has the spin that is lowest in ωB97M-V, which is the main method. ωB97M(2) is a double hybrid. Its second-order term can fail badly for a partly filled d shell, above all in the first row.", "CCSD(T)": "On restricted Hartree–Fock orbitals, in x2c-TZVPPall, plus MP2's change on going to x2c-QZVPPall with added diffuse functions. Hf to Hg instead have cc-pwCVTZ-PP and cc-pwCVQZ-PP, with core potentials. The valence is correlated, with any shells just under it, and the rest is frozen. It isn't extrapolated to a complete basis.", "thermal_terms": "An ideal gas at 1 bar, of rigid rotors with PBE0-D3(BJ)'s unscaled harmonic vibrations. The entropy of modes under about 100 cm⁻¹ is damped by Grimme's formula. Only one conformer counts, so entropies and free energies of floppy molecules are rough. All the methods share these terms, and the spin–orbit shift.", "charges_and_bond_orders": "Intrinsic charges and spin populations come from the DFT code's own form of intrinsic atomic orbitals, and bond orders are Wiberg–Mayer indices in similar orbitals.", "spin_orbit_coupling": "Its shift is that of self-consistent two-component PBE0, in a triple-zeta basis with spin–orbit core potentials on heavy atoms. A light degenerate radical has its first-order lowering instead, and a free F, Cl or Br atom has its hydride's shift plus that lowering (an atom's from the DFT code's built-in PBE atom)."}, "check_against_measurements": "This reaction counts as unchecked, as the check had too few cases like it. On 30 measured exchange enthalpies (nearly all the mean, per ligand, of replacing all of a centre's halides, methyls or hydrides with HF or water), ωB97M-V is off by a mean of 5 kJ/mol (11%), and passes the marks that were set beforehand.", "check_of_the_search": "Of 139 random reactions that were searched again, with 2.5 times the effort and other random starts, 0 of 263 species and 2 of 32 saddles came out over 4 kJ/mol lower. The largest fall in a barrier was 41 kJ/mol (13%). The reaction enthalpies moved by a mean of 0.1 kJ/mol (0.04%). That leaves out 1 whose repeat hadn't ended.", "products_less_reactants": {"enthalpy_at_298_K_kJ_per_mol": {"ωB97M-V": -84.9, "PBE0-D3(BJ)": -85.3, "r²SCAN-D4": -78.4, "ωB97M(2)": -76.5, "CCSD(T)": -75.6}, "agreement": "The 5 values agree on its sign. They span 10 kJ/mol, or 11% of ωB97M-V's.", "its_parts_kJ_per_mol": {"ωB97M-V electronic energy": -97.4, "spin–orbit shift": 0.0, "PBE0-D3(BJ) zero-point energy": 18.0, "heating to 298 K": -5.5}, "PBE0-D3(BJ)_entropy_at_298_K_J_per_mol_K": 41, "ωB97M-V_Gibbs_energy_at_1_bar_kJ_per_mol": {"298 K": -97, "500 K": -106, "700 K": -113}, "D3(BJ)_dispersion's_part_of_PBE0's_value_kJ_per_mol": 16.0}, "barrier": {"path": "One step, in the reactant's spin, in which one molecule of the co-reactant binds to the centre, and passes a hydrogen to the leaving ligand's donor atom. No other mechanism was searched, and one may be faster. Oxidative addition followed by reductive elimination, a common path on a centre with d electrons to spare, wasn't searched.", "search": "It's the lowest found in 32 tries with the learned potential OrbMol-v2, refined in PBE0-D3(BJ). Only the potential's own saddle, which lies close by, was followed downhill to both sides.", "check_against_measurements": "This kind of step is unchecked, as the check had no such case. A check on 9 measured activation energies (of β-hydride elimination from alkyls of B, Al and Ga, and of the decay of SiH4, Si2H6 and GeH4) missed its marks, as only 5 gave a saddle in PBE0. With ωB97M-V added for such saddles, 9 of the same cases give one, and ωB97M-V is off by a mean of 10 kJ/mol (6.3%), and most on Si2H6, whose saddle lies under its products. Its changes between like molecules are 83% off, and too few are clear for a verdict.", "from_the_separate_reactants_to_the_saddle_without_tunnelling": {"enthalpy_at_298_K_kJ_per_mol": {"ωB97M-V": 200.3, "PBE0-D3(BJ)": 179.4, "r²SCAN-D4": 175.0, "ωB97M(2)": 206.5, "CCSD(T)": 204.1}, "agreement": "The 5 values agree on its sign. They span 31 kJ/mol, or 16% of ωB97M-V's.", "its_parts_kJ_per_mol": {"ωB97M-V electronic energy": 199.7, "spin–orbit shift": -0.2, "PBE0-D3(BJ) zero-point energy": 6.2, "heating to 298 K": -5.5}, "PBE0-D3(BJ)_entropy_at_298_K_J_per_mol_K": -107, "ωB97M-V_Gibbs_energy_at_1_bar_kJ_per_mol": {"298 K": 232, "500 K": 256, "700 K": 280}, "D3(BJ)_dispersion's_part_of_PBE0's_value_kJ_per_mol": -5.7}, "saddle_in_PBE0-D3(BJ)": {"imaginary_wavenumber_cm⁻¹": 1025, "breaking": [{"bond": "H–H", "length_Å": 1.116, "order": 0.33}, {"bond": "Ru–C", "length_Å": 2.261, "order": 0.48}], "forming": [{"bond": "C–H", "length_Å": 1.48, "order": 0.37}, {"bond": "Ru–H", "length_Å": 1.687, "order": 0.42}], "moving_hydrogen's_intrinsic_charge_e": 0.14, "centre's_intrinsic_charge_e": 0.58, "atoms_Å": "Ru 0.000 0.000 0.000; C -0.043 0.472 2.194; C -1.386 0.897 2.395; C -2.478 0.061 2.967; C -3.629 -0.197 2.001; C -1.486 2.249 1.996; C -0.263 2.635 1.476; C 0.664 1.548 1.567; H 0.402 -0.374 2.699; H -2.867 0.572 3.855; H -2.063 -0.890 3.308; H -4.047 0.738 1.625; H -3.284 -0.776 1.143; H -4.430 -0.754 2.489; H -2.397 2.830 1.974; H -0.039 3.599 1.039; H 1.738 1.662 1.543; C 1.852 1.678 -1.858; C 1.204 0.311 -1.889; H 1.121 2.462 -1.663; H 2.615 1.746 -1.081; H 2.336 1.896 -2.815; H 1.919 -0.446 -2.231; H 0.379 0.249 -2.592; C -1.536 0.987 -0.628; O -2.419 1.523 -1.105; C -0.722 -1.594 -0.594; O -1.201 -2.588 -0.902; H 1.409 -0.833 0.404; H 1.468 -0.422 -0.631"}}, "rates": {"method": "Transition-state theory for this one path, with no tunnelling or recrossing, for a free precursor molecule in 100 Pa of the co-reactant. It's capped where the step or its reverse would outrun the collisions of hard spheres 5 Å across. Oxidative addition followed by reductive elimination, a common path on a centre with d electrons to spare, wasn't searched. It's the forward rate alone, in the high-pressure limit, so a small molecule at a reactor's pressure can be far slower, and a surface far faster. The rates aren't checked against measurements, and an error of 10 kJ/mol changes one 8-fold at 300 °C. The methods share their entropies, whose error can be tenfold too, and isn't in the spread.", "200 °C": {"log10_of_the_rate_per_s": {"ωB97M-V": -17.9, "PBE0-D3(BJ)": -15.6, "r²SCAN-D4": -15.1, "ωB97M(2)": -18.6, "CCSD(T)": -18.3}, "spread_across_methods_in_powers_of_ten": 3.5, "in_ωB97M-V": {"set_by": "the saddle", "ΔH_kJ_per_mol": 198, "log10_of_the_prefactor_of_exp(−ΔH/RT)_per_s": 4.0}}, "300 °C": {"log10_of_the_rate_per_s": {"ωB97M-V": -14.0, "PBE0-D3(BJ)": -12.1, "r²SCAN-D4": -11.7, "ωB97M(2)": -14.6, "CCSD(T)": -14.4}, "spread_across_methods_in_powers_of_ten": 2.9, "in_ωB97M-V": {"set_by": "the saddle", "ΔH_kJ_per_mol": 198, "log10_of_the_prefactor_of_exp(−ΔH/RT)_per_s": 4.0}}, "400 °C": {"log10_of_the_rate_per_s": {"ωB97M-V": -11.3, "PBE0-D3(BJ)": -9.7, "r²SCAN-D4": -9.4, "ωB97M(2)": -11.8, "CCSD(T)": -11.6}, "spread_across_methods_in_powers_of_ten": 2.4, "in_ωB97M-V": {"set_by": "the saddle", "ΔH_kJ_per_mol": 197, "log10_of_the_prefactor_of_exp(−ΔH/RT)_per_s": 4.0}}}, "species": [{"species": "Ru(EtCp)Et(CO)2", "name": "dicarbonyl(ethyl)(ethylcyclopentadienyl)ruthenium", "formula": "C11H14O2Ru", "spin": "singlet", "spins_tried": ["singlet", "triplet", "quintet"], "starts_relaxed": {"by the learned potential": 50, "by DFT, until clearly higher": 9}, "in_PBE0-D3(BJ)": {"bonds_to_the_centre": [{"ligand": "EtCp", "count": 1, "binds": "by 5 of its 5 possible donor atoms", "distances_Å": {"Ru–C": [2.251, 2.261, 2.264, 2.275, 2.285]}, "sum_of_those_bonds'_orders": 1.09, "ligand's_intrinsic_charge_e": -0.28}, {"ligand": "Et", "count": 1, "distances_Å": {"Ru–C": 2.148}, "bond_order": 0.69, "relaxed_force_constant_N_per_m": 185, "ligand's_intrinsic_charge_e": -0.21}, {"ligand": "CO", "count": 2, "distances_Å": {"Ru–C": 1.852}, "bond_order": 1.09, "relaxed_force_constant_N_per_m": 350, "ligand's_intrinsic_charge_e": -0.07}], "angles_degrees": {"C–Ru–C": [86, 87, 90], "C–Ru–EtCp": [120, 129, 131]}, "centre's_charge_e": {"intrinsic": 0.64, "Bader": 0.77}, "dipole_moment_D": 3.51, "highest_filled_level_eV": -6.47, "orbital_gap_eV": 5.83, "zero_point_energy_kJ_per_mol": 589.0, "entropy_at_298_K_J_per_mol_K": 516, "strongest_harmonic_infrared_bands_[cm⁻¹,km/mol]": [[550, 49], [600, 51], [2058, 934], [2112, 791], [3018, 53]], "atoms_Å": "Ru 0.000 0.000 0.000; C 1.555 0.717 1.482; C 0.711 -0.193 2.163; C 1.106 -1.455 2.861; C 2.235 -2.221 2.194; C -0.605 0.378 2.160; C -0.556 1.614 1.483; C 0.786 1.830 1.050; H 2.607 0.575 1.293; H 0.225 -2.095 2.948; H 1.394 -1.198 3.887; H 1.956 -2.520 1.183; H 3.144 -1.620 2.126; H 2.478 -3.120 2.761; H -1.479 -0.068 2.609; H -1.389 2.278 1.314; H 1.155 2.694 0.521; C 2.294 0.793 -1.910; C 1.594 -0.439 -1.370; H 1.614 1.432 -2.477; H 2.726 1.406 -1.116; H 3.114 0.515 -2.583; H 2.299 -1.066 -0.818; H 1.227 -1.044 -2.201; C -0.945 0.583 -1.482; O -1.527 0.952 -2.396; C -0.587 -1.730 -0.300; O -0.943 -2.807 -0.458"}}, {"species": "H2", "name": "hydrogen", "formula": "H2", "smiles": "[H][H]", "spin": "singlet"}, {"species": "Ru(EtCp)H(CO)2", "name": "dicarbonyl(ethylcyclopentadienyl)hydridoruthenium", "formula": "C9H10O2Ru", "spin": "singlet", "spins_tried": ["singlet", "triplet", "quintet"], "starts_relaxed": {"by the learned potential": 46, "by DFT, until clearly higher": 10}, "in_PBE0-D3(BJ)": {"bonds_to_the_centre": [{"ligand": "EtCp", "count": 1, "binds": "by 5 of its 5 possible donor atoms", "distances_Å": {"Ru–C": [2.245, 2.253, 2.253, 2.272, 2.28]}, "sum_of_those_bonds'_orders": 1.09, "ligand's_intrinsic_charge_e": -0.27}, {"ligand": "H", "count": 1, "distances_Å": {"Ru–H": 1.59}, "bond_order": 0.68, "relaxed_force_constant_N_per_m": 249, "ligand's_intrinsic_charge_e": -0.11}, {"ligand": "CO", "count": 2, "distances_Å": {"Ru–C": 1.855}, "bond_order": 1.09, "relaxed_force_constant_N_per_m": 355, "ligand's_intrinsic_charge_e": -0.08}], "angles_degrees": {"C–Ru–C": [90], "C–Ru–EtCp": [130, 131], "C–Ru–H": [84], "EtCp–Ru–H": [121]}, "centre's_charge_e": {"intrinsic": 0.55, "Bader": 0.7}, "dipole_moment_D": 3.76, "highest_filled_level_eV": -6.65, "orbital_gap_eV": 6.0, "zero_point_energy_kJ_per_mol": 437.2, "entropy_at_298_K_J_per_mol_K": 460, "strongest_harmonic_infrared_bands_[cm⁻¹,km/mol]": [[549, 76], [758, 81], [2069, 966], [2085, 62], [2124, 817]], "atoms_Å": "Ru 0.000 0.000 0.000; C -0.685 1.662 1.345; C 0.722 1.493 1.565; C 1.761 2.550 1.366; C 3.139 2.023 1.011; C 0.910 0.187 2.074; C -0.368 -0.449 2.177; C -1.348 0.473 1.743; H -1.157 2.561 0.980; H 1.820 3.138 2.289; H 1.414 3.239 0.593; H 3.537 1.378 1.798; H 3.107 1.442 0.088; H 3.842 2.845 0.875; H 1.854 -0.256 2.346; H -0.553 -1.446 2.543; H -2.409 0.293 1.694; H -1.291 -0.359 -0.857; C 0.557 0.843 -1.555; O 0.898 1.388 -2.503; C 0.633 -1.626 -0.639; O 1.018 -2.634 -1.019"}}, {"species": "C2H6", "name": "ethane", "formula": "C2H6", "smiles": "CC", "spin": "singlet"}], "run_times": ["search over shapes, conformers and spins, with the learned potential OrbMol-v2, 4 runs (2 to 28 atoms): 10 to 501 s each on 4 vCPUs (AMD EPYC, Intel Xeon).", "PBE0-D3(BJ) relaxations and vibrations, in the DFT code, 2 runs (22 to 28 atoms): 979 to 1,281 s each on 16 vCPUs (AMD EPYC).", "single points in four functionals, with PBE0's charges and bond orders, in the DFT code, 3 runs (22 to 30 atoms): 114 to 303 s each on 16 vCPUs (AMD EPYC).", "PBE0-D3(BJ) relaxations and vibrations, in the DFT code, 2 runs (2 to 8 atoms): 3 to 12 s each on 4 vCPUs (AMD EPYC).", "single points in four functionals, with PBE0's charges and bond orders, in the DFT code, 2 runs (2 to 8 atoms): 10 to 19 s each on 4 vCPUs (AMD EPYC).", "PBE0 single points without and with spin–orbit coupling, in the DFT code, 2 runs (22 to 28 atoms): 23 to 41 s each on 8 vCPUs (AMD EPYC).", "CCSD(T) in a triple-zeta basis, and MP2 in a quadruple-zeta one, in the DFT code, 3 runs (22 to 30 atoms): 38 to 110 s each on one H200.", "PBE0 single points without and with spin–orbit coupling, in the DFT code, 2 runs (2 to 8 atoms): 3 to 5 s each on 4 vCPUs (AMD EPYC).", "CCSD(T) in a triple-zeta basis, and MP2 in a quadruple-zeta one, in the DFT code, 2 runs (2 to 8 atoms): 3 to 8 s each on 4 vCPUs (AMD EPYC).", "search for the saddle point, with the learned potential OrbMol-v2 (30 atoms): 971 s on 4 vCPUs (AMD EPYC).", "PBE0-D3(BJ) saddle search and vibrations, in the DFT code (30 atoms): 242 s on 16 vCPUs (AMD EPYC).", "PBE0 single points without and with spin–orbit coupling, in the DFT code (30 atoms): 25 s on 16 vCPUs (AMD EPYC)."]}